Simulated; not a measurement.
{"formula": "Cs2Au2SnS4", "space_group": "Fddd", "property": "phonon spectrum", "method": {"name": "harmonic phonons by finite displacements in r²SCAN+rVV10", "program": "The DFT code for the forces and phonopy 4.13 for the interpolation, with our own scripts for the force constants and sums", "known_error": "In our tests of r²SCAN on insulators without moments, the highest optical frequency at Γ, without any longitudinal shift, was typically 1.3% from the measured one (91 crystals) and the entropy at 298 K 1.2% (62), with nine in ten within about 6 and 4%, but one soft polar mode was 30% too low."}, "notes": ["The force constants are from frozen waves at 5 distinct wavevectors, on a superlattice that is at least 12 Å across.", "The LO–TO splitting is from Born charges and ε∞ found by perturbation theory with r²SCAN.", "The optical frequencies at Γ are without the shift of the longitudinal modes.", "The sums over the modes are given whether or not the crystal survives to each temperature, and leave out anharmonicity and thermal expansion.", "An instability between the calculated wavevectors could be missed, as could a weak one to a uniform strain.", "The Debye temperature is that of a Debye spectrum with the same mean frequency, and can lie far from the usual one, which rests on the sound waves.", "The dispersion's lines are in the reciprocal axes of the conventional cell, and run from Γ up to the wave that doubles the primitive cell. A point with * is interpolated, which is least sure for the lowest branches, and can make a real mode imaginary. At ζ = 0 the longitudinal modes have their shift for that direction.", "Wavevectors q are in the reciprocal axes of the conventional cell. After ≡ comes the shortest equivalent one.", "The values leave out spin–orbit coupling.", "The remaining notes are on the crystal's structure and ground state.", "The gap in r²SCAN+rVV10 is typically 20 to 30% too narrow, by our tests.", "With spin–orbit coupling a gap in r²SCAN+rVV10 is usually too narrow, so it needn't be nearer the real one than the gap without."], "structure": {"origin_choice": 2, "cell": {"a": 6.146, "b": 14.191, "c": 24.404}, "sites": [["Cs", "16g", 0.125, 0.125, 0.3075], ["Au", "16g", 0.125, 0.125, 0.5605], ["Sn", "8a", 0.125, 0.125, 0.125], ["S", "32h", 0.0851, 0.2719, 0.4344]], "relaxed_in": "r²SCAN+rVV10", "starting_structure": "a measured one from the Crystallography Open Database"}, "values": {"has_imaginary_modes": false, "highest_frequency_cm-1": 349, "optical_frequencies_at_gamma_cm-1": [23, 23, 35, 36, 38, 39, 45, 46, 52, 54, 55, 59, 63, 63, 64, 65, 66, 67, 68, 75, 76, 85, 87, 89, 92, 109, 111, 123, 123, 127, 130, 158, 161, 164, 171, 303, 307, 311, 320, 322, 323, 326, 332, 333, 335, 336, 339, 339, 339, 340, 348], "highest_longitudinal_frequency_at_gamma_cm-1": 349, "frequencies_at_zone_boundary_cm-1": {"q = (0, 0, 1)": [10, 10, 19, 19, 27, 27, 38, 38, 43, 43, 48, 48, 55, 55, 64, 64, 64, 64, 65, 65, 66, 66, 76, 76, 86, 86, 92, 92, 110, 110, 123, 123, 128, 128, 159, 159, 173, 173, 305, 305, 315, 315, 322, 322, 330, 330, 335, 335, 339, 339, 340, 340, 347, 347], "q = (1, 0, 0) ≡ (0, 1, 1)": [24, 24, 31, 31, 39, 39, 40, 40, 42, 42, 52, 52, 54, 54, 59, 59, 62, 62, 65, 65, 69, 69, 70, 70, 87, 87, 92, 92, 110, 110, 124, 124, 130, 130, 158, 158, 166, 166, 304, 304, 318, 318, 320, 320, 328, 328, 337, 337, 338, 338, 339, 339, 348, 348], "q = (0, 1, 0)": [25, 25, 30, 30, 38, 38, 40, 40, 47, 47, 50, 50, 56, 56, 56, 56, 61, 61, 65, 65, 68, 68, 70, 70, 87, 87, 92, 92, 110, 110, 124, 124, 130, 130, 158, 158, 166, 166, 304, 304, 316, 316, 320, 320, 330, 330, 336, 336, 338, 338, 340, 340, 348, 348], "q = (1/2, 1/2, 1/2)": [28, 29, 36, 38, 40, 43, 45, 47, 49, 50, 50, 52, 52, 54, 55, 55, 58, 59, 59, 59, 62, 63, 71, 73, 74, 74, 85, 86, 87, 87, 135, 135, 143, 147, 151, 152, 161, 163, 308, 310, 320, 323, 324, 326, 326, 330, 335, 336, 336, 340, 340, 342, 342, 345]}, "dispersion_cm-1": {"(ζ, 0, 0)": {"ζ = 0": [0, 0, 0, 23, 23, 35, 35, 38, 39, 45, 46, 54, 54, 55, 59, 63, 63, 64, 66, 67, 67, 68, 75, 76, 85, 87, 89, 92, 111, 113, 123, 127, 128, 129, 158, 161, 164, 171, 303, 307, 320, 322, 323, 326, 330, 332, 333, 336, 339, 339, 339, 340, 347, 348], "ζ = 1/2*": [28, 28, 36, 37, 40, 40, 45, 46, 48, 48, 52, 52, 52, 54, 56, 58, 58, 58, 60, 60, 61, 63, 70, 71, 74, 75, 86, 86, 87, 88, 135, 135, 142, 147, 150, 152, 161, 164, 308, 311, 320, 324, 325, 326, 326, 329, 335, 335, 338, 340, 340, 341, 343, 345], "ζ = 1": [24, 24, 31, 31, 39, 39, 40, 40, 42, 42, 52, 52, 54, 54, 59, 59, 62, 62, 65, 65, 69, 69, 70, 70, 87, 87, 92, 92, 110, 110, 124, 124, 130, 130, 158, 158, 166, 166, 304, 304, 318, 318, 320, 320, 328, 328, 337, 337, 338, 338, 339, 339, 348, 348]}, "(0, ζ, 0)": {"ζ = 0": [0, 0, 0, 23, 23, 35, 35, 39, 40, 45, 46, 52, 54, 55, 59, 63, 63, 65, 66, 67, 68, 69, 76, 78, 86, 87, 89, 92, 109, 111, 123, 123, 129, 130, 158, 161, 164, 171, 303, 307, 311, 320, 322, 323, 329, 332, 333, 335, 336, 339, 339, 340, 348, 349], "ζ = 1/2*": [12, 19, 26, 29, 32, 33, 37, 37, 43, 47, 48, 51, 54, 55, 58, 60, 63, 64, 64, 66, 67, 68, 74, 75, 86, 87, 90, 92, 110, 111, 123, 124, 130, 130, 158, 159, 165, 169, 303, 306, 313, 318, 321, 322, 329, 331, 334, 336, 337, 338, 339, 344, 345, 349], "ζ = 1": [25, 25, 30, 30, 38, 38, 40, 40, 47, 47, 50, 50, 56, 56, 56, 56, 61, 61, 65, 65, 68, 68, 70, 70, 87, 87, 92, 92, 110, 110, 124, 124, 130, 130, 158, 158, 166, 166, 304, 304, 316, 316, 320, 320, 330, 330, 336, 336, 338, 338, 340, 340, 348, 348]}, "(0, 0, ζ)": {"ζ = 0": [0, 0, 0, 23, 23, 35, 35, 38, 39, 45, 46, 52, 54, 59, 60, 63, 63, 64, 65, 66, 67, 68, 75, 76, 85, 87, 90, 92, 109, 111, 123, 123, 127, 129, 158, 161, 171, 174, 303, 307, 311, 320, 322, 323, 326, 332, 335, 336, 339, 339, 339, 340, 345, 348], "ζ = 1/2*": [6, 7, 15, 21, 22, 34, 36, 38, 40, 45, 46, 50, 54, 57, 61, 63, 64, 64, 65, 66, 66, 67, 75, 76, 86, 87, 91, 92, 109, 110, 123, 123, 127, 129, 158, 160, 172, 173, 303, 306, 312, 318, 322, 323, 327, 331, 335, 336, 339, 339, 339, 340, 345, 348], "ζ = 1": [10, 10, 19, 19, 27, 27, 38, 38, 43, 43, 48, 48, 55, 55, 64, 64, 64, 64, 65, 65, 66, 66, 76, 76, 86, 86, 92, 92, 110, 110, 123, 123, 128, 128, 159, 159, 173, 173, 305, 305, 315, 315, 322, 322, 330, 330, 335, 335, 339, 339, 340, 340, 347, 347]}}, "density_of_states": {"bin_width_cm-1": 20, "percent_of_modes": [1, 11, 19, 16, 7, 2, 7, 4, 4, 0, 0, 0, 0, 0, 0, 6, 18, 6]}, "mean_frequency_cm-1": 152, "mean_frequency_by_element_cm-1": {"Cs": 55, "Au": 75, "Sn": 142, "S": 241}, "debye_temperature_of_the_mean_frequency_K": 291, "widest_gap_cm-1": 129, "branch_groups": [{"branches": 30, "range_cm-1": [0, 113], "kinetic_energy_percent": {"Cs": 39, "Au": 36, "Sn": 14, "S": 11}}, {"branches": 8, "range_cm-1": [123, 174], "kinetic_energy_percent": {"S": 88}}, {"branches": 16, "range_cm-1": [303, 349], "kinetic_energy_percent": {"S": 86}}], "zero_point_energy_meV_per_atom": 28.2, "vibrational_free_energy_meV_per_atom": {"50 K": 26, "100 K": 18, "200 K": -10, "298 K": -48, "600 K": -210, "1000 K": -483}, "vibrational_entropy_J_per_K_mol_atoms": {"50 K": 9.7, "100 K": 19.8, "200 K": 33.3, "298 K": 42.4, "600 K": 59.2, "1000 K": 71.8}, "isochoric_heat_capacity_J_per_K_mol_atoms": {"50 K": 12.0, "100 K": 17.1, "200 K": 21.7, "298 K": 23.3, "600 K": 24.5, "1000 K": 24.8}, "isochoric_specific_heat_at_298_K_J_per_g_K": 0.231, "mean_on_site_force_constant_N_per_m": {"Cs": 27, "Au": 128, "Sn": 223, "S": 131}, "rms_displacement_along_one_axis_at_298_K_Å": {"Cs": 0.167, "Au": 0.142, "Sn": 0.13, "S": 0.146}, "rms_displacement_along_one_axis_at_0_K_Å": {"Cs": 0.051, "Au": 0.041, "Sn": 0.042, "S": 0.058}, "rms_displacement_by_axis_at_298_K_Å": {"Cs": {"a": 0.18, "b": 0.164, "c": 0.158}, "Au": {"a": 0.126, "b": 0.15, "c": 0.15}, "Sn": {"a": 0.125, "b": 0.129, "c": 0.136}, "S": {"a": 0.136, "b": 0.145, "c": 0.157}}}, "ground_state": {"method": "r²SCAN+rVV10", "program": "dft", "energy_above_hull_meV_per_atom": 0, "magnetic_order": "none"}, "notes_on_the_results": {"notes": ["The zone's boundary is listed only where a wave doubles the cell. The softest mode there has 44% of its kinetic energy on Au, 29% on Cs, 14% on S and 13% on Sn."]}, "run_times": {"this_property": ["r²SCAN+rVV10 single point, 67 runs: from 12 s (18 atoms, 72 k-points) to 52 s (36 atoms, 36 k-points) on 16 vCPUs, summing to 40 min.", "r²SCAN DFPT permittivity and Born charges with their ground state (18 atoms, 45 k-points, further k-points of its own for the field's response): 36 s on 16 vCPUs (AMD EPYC).", "phonopy, phonon spectrum and thermal properties from given force constants (18 atoms): 5 s on 4 vCPUs (AMD EPYC).", "phonopy, phonon density of states from given force constants (18 atoms): 3 s on 4 vCPUs (AMD EPYC).", "phonopy, phonon dispersion from given force constants (18 atoms): 2 s on 4 vCPUs (AMD EPYC).", "Together these used 11 vCPU-hours."]}}